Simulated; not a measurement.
{"material": "amorphous Si₇₇Y₁₈B₅ oxide", "nominal_atomic_percent": {"B": 1.73, "O": 65.34, "Si": 26.69, "Y": 6.24}, "how_its_cells_were_made": "The learned potential PET-MAD-S 1.6 cooled 6 melts of about 100 atoms (starting temperature 4400 to 4500 K) at 120 K/ps, with its pressure corrected to DFT's, to 45% of their starting temperature, and then to 300 K in a few ps. VASP, in r²SCAN+rVV10 without spin, then relaxed each glass's atoms and volume at 0 K. Springs kept the hot anions from pairing. So fast a quench leaves more disorder than a real glass has, and the composition may really crystallise or unmix.", "cell": "Number 3 of 6. One cell's values scatter about the glass's.", "atoms_in_the_cell": {"B": 1, "O": 66, "Si": 27, "Y": 7}, "structure": {"method": "A learned potential's quench, last relaxed in r²SCAN+rVV10 by our DFT code.", "cubic_cell_side_angstrom": 11.265, "positions_angstrom": {"B": [[0.36, 1.55, 7.62]], "O": [[6.17, 5.01, 6.94], [8.45, 7.87, 4.15], [7.77, 8.39, 7.2], [6.31, 5.97, 3.03], [0.68, 7.63, 11.02], [9.68, 9.78, 6.05], [5.23, 1.85, 10.41], [2.33, 7.85, 8.83], [7.63, 4.84, 1.02], [0.16, 1.41, 8.99], [2.39, 0.13, 3.19], [4.07, 9.91, 1.88], [7.16, 11.25, 10.57], [9.42, 1.02, 5.28], [1.59, 5.07, 0.77], [0.03, 10.62, 4.29], [0.52, 5.36, 7.19], [1.31, 8.88, 6.22], [0.77, 2.81, 7.2], [7.52, 2.03, 6.83], [9.22, 1.61, 10.18], [1.88, 2.59, 2.27], [8.99, 6.26, 8.12], [3.56, 2.06, 4.29], [1.14, 9.97, 9.86], [4.56, 10.65, 10.55], [3.22, 9.25, 4.36], [2.6, 0.01, 5.86], [4.38, 2.03, 1.68], [7.66, 8.11, 9.77], [3.78, 9.16, 7.0], [1.53, 4.33, 9.42], [7.37, 3.94, 9.81], [10.44, 6.4, 5.12], [1.0, 1.88, 4.55], [8.41, 10.97, 7.98], [10.67, 7.61, 2.71], [0.17, 2.97, 11.17], [5.07, 8.16, 9.06], [5.56, 7.05, 5.34], [8.49, 9.99, 2.6], [9.43, 3.59, 6.11], [8.02, 1.53, 1.24], [7.0, 10.74, 6.09], [5.86, 0.47, 8.37], [0.04, 0.44, 6.91], [2.9, 2.93, 10.99], [10.31, 3.73, 8.9], [5.69, 8.56, 0.28], [3.8, 4.26, 2.86], [1.54, 9.15, 2.22], [10.82, 3.51, 3.24], [9.62, 10.72, 0.15], [6.12, 8.59, 3.27], [5.24, 4.09, 0.29], [7.88, 7.53, 1.64], [3.91, 6.82, 3.29], [8.96, 5.57, 3.04], [1.69, 5.51, 3.93], [3.08, 8.55, 11.19], [10.77, 1.17, 2.24], [7.81, 2.74, 4.17], [3.99, 6.51, 7.39], [3.95, 5.02, 5.32], [6.14, 6.19, 10.52], [10.0, 8.56, 8.55]], "Si": [[2.8, 9.86, 2.9], [8.46, 0.6, 0.06], [4.34, 9.45, 0.36], [5.46, 7.19, 3.74], [3.79, 7.94, 8.08], [6.13, 7.75, 10.22], [4.99, 5.84, 6.29], [1.59, 3.88, 11.02], [10.54, 2.47, 9.93], [0.47, 2.19, 2.97], [7.09, 0.54, 7.35], [4.42, 2.72, 0.21], [2.39, 0.96, 4.58], [0.51, 4.16, 8.22], [3.43, 2.71, 2.79], [1.74, 8.52, 10.23], [7.71, 8.66, 2.88], [8.58, 7.75, 8.49], [10.52, 11.13, 5.54], [7.65, 6.02, 2.15], [8.21, 9.83, 6.71], [8.55, 2.36, 5.51], [5.7, 0.39, 10.0], [9.7, 6.9, 3.77], [3.29, 5.4, 3.89], [6.6, 4.7, 10.95], [2.69, 9.61, 5.87]], "Y": [[8.83, 3.07, 2.38], [1.27, 6.96, 1.72], [10.64, 10.16, 2.27], [7.98, 4.37, 7.81], [10.46, 10.53, 9.4], [0.17, 4.36, 5.16], [11.2, 7.5, 6.94]]}}, "density": {"method": "The volume that VASP's r²SCAN+rVV10 gave after the learned potential's quench.", "known_error": "It was 4% from the measured density (root mean square) in 45 oxide glasses and dense films.", "g_per_cm3": 2.84}, "thermal_conductivity": {"method": "Calculated by the harmonic theory of Allen and Feldman, in r²SCAN+rVV10 without spin, by our plane-wave PAW DFT code. That relaxed the cell's atoms again at its volume, to 0.003 eV/Å, and found its force constants by perturbation theory, at 500 eV and Γ. They were interpolated to 4×4×4 wavevectors, with the long-ranged forces of the Born charges. A mode's diffusivity sums its couplings to the others by the heat flux, and we gave that sum's delta function a Gaussian's standard deviation of 1.4 meV, which is four spacings of the lower half of the modes. The modes have Bose–Einstein statistics, and the structure is frozen at every temperature. Anharmonicity, the long free paths of sound waves, any electrons' heat and a film's interfaces are left out.", "known_error": "It usually reads low, and it failed its check on films. For about 55 bulk oxide glasses at room temperature, it gave a median 0.8 of the measured value, and 0.65 to 1.1 for eight in ten. About a quarter of those were measured as diffusivities, which we multiplied by our own heat capacities. For 19 oxide and nitride films the median was 0.8 too, but that range was 0.5 to 1.6, and it predicted the changes between one laboratory's films no better than assuming none. In–Zn and In–Ga–Zn oxides read 0.45 to 0.75, and no oxide of Hf or Zr could be checked. Other temperatures are nearly unchecked, and the cold values can be much lower still, as Si₃N₄'s was at 100 K.", "at_300_k_w_per_m_k": 0.681, "along_x_y_and_z_at_300_k_w_per_m_k": [0.673, 0.651, 0.72], "by_temperature_w_per_m_k": {"100 K": 0.37, "150 K": 0.49, "200 K": 0.574, "250 K": 0.635, "300 K": 0.681, "400 K": 0.747, "500 K": 0.789, "600 K": 0.817}}, "dielectric_response": {"method": "Perturbation theory in r²SCAN+rVV10 by our DFT code, on a shifted 2×2×2 mesh, with the ions' part from the harmonic modes at Γ. One soft mode can dominate that part in a cell.", "known_error": "These weren't themselves checked against measurements. In 356 oxide cells both constants were a median 2% above those of a method in VASP, whose static constant erred by about 25% against measured oxides. That one was 1.6 to 1.8 times too high for five of nine films with much La or Zr, and only 0.4 to 0.6 of the four highest measured constants, those of Nb₂O₅, SrTa₂O₆, LaLuO₃ and a bismuth borate.", "electronic_dielectric_constant": 2.48, "static_dielectric_constant": 6.11, "mean_born_charges_e": {"B": 2.18, "O": -1.71, "Si": 3.18, "Y": 3.56}}, "run_times": ["r²SCAN+rVV10 relaxation, perturbation theory with a field and Allen–Feldman sums in our DFT code (101 atoms): 485 s on 16 vCPUs (AMD EPYC)."]}